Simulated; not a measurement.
{"formula": "CaIrZn11", "space_group": "C2/m", "property": "Bader charges", "method": {"name": "r²SCAN, with Bader's analysis of the density", "program": "our DFT code", "known_error": "In our tests on over 100 crystals, our DFT code's and VASP's mean charges of an element differed by 0.01 e in the median, and by about 0.3 e at most, in perchlorates, where our DFT code's match a calculation with all the electrons."}, "notes": ["Sites are numbered by element in the order of the structure's list, and are given only where an element's atoms differ by 0.05 e or more.", "A Bader charge is not an oxidation state: in a salt it's usually smaller, and in an alloy it also counts how the atoms share the space.", "Our own script averages the atoms' charges, and gives any maximum of the density on a bond between two like atoms of a non-metal or metalloid to those atoms.", "Electrons between the atoms, as in an electride, count as an atom's unless the density has a maximum there.", "The values leave out spin–orbit coupling."], "values": {"mean_charges_e": {"Ca": 1.38, "Ir": -1.28, "Zn": -0.01}, "charges_of_unlike_sites_e": {"Zn1": 0.12, "Zn2": -0.18, "Zn3": -0.02, "Zn4": 0.05}, "mean_basin_volumes_Å3": {"Ca": 13.5, "Ir": 21.5, "Zn": 15.0}}, "structure": {"cell": {"a": 5.091, "b": 12.697, "c": 6.664, "beta": 111.6}, "sites": [["Ca", "2a", 0, 0, 0], ["Ir", "2c", 0, 0, 0.5], ["Zn", "2d", 0, 0.5, 0.5], ["Zn", "4e", 0.25, 0.25, 0], ["Zn", "8j", 0.1135, 0.3878, 0.2196], ["Zn", "8j", 0.1599, 0.1746, 0.3571]], "relaxed_in": "r²SCAN", "starting_structure": "a calculated one from the Alexandria database"}, "ground_state": {"method": "r²SCAN", "program": "our DFT code", "energy_above_hull_meV_per_atom": 33, "magnetic_order": "none"}, "run_times": {"this_property": ["Our DFT code, r²SCAN single point with Bader charges (13 atoms, 450 k-points): 27 s on 16 vCPUs (AMD EPYC)."]}}